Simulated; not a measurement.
{"formula": "Sr6Pd5O15", "space_group": "C2", "property": "point defect", "of": {"defect": "Cl on O's site", "site": ["O", "4c", 0.1395, 0.8477, 0.8505]}, "method": {"name": "HSE06 supercell at one k-point, with the atoms held where r²SCAN left them after a search in PBEsol, and corrected for its size", "program": "VASP 6.6.1, with our DFT code for the band gap and the permittivities, and pydefect 0.10.1 for the correction"}, "notes": ["This method has missed carriers that trap themselves on low-spin Co in its oxides, so it may miss one on Pd here, and a level near a band edge may in truth be deeper.", "Each charge's spin was chosen at a k-point that splits degenerate levels, and in PBEsol unless another came close there, so a higher one may be the true one. Only the nearest neighbours are listed, so longer bonds may be left out.", "In such a compound of Pd, HSE06's gap may be too wide as well as too narrow, and the levels' depths err with it.", "The remaining notes are on the crystal's structure and ground state.", "In our tests on compounds of Rh, Ir, Pd, Pt or Au with oxygen or a halogen, the gap in r²SCAN was typically 30 to 50% narrower than HSE06's, which may itself be too wide."], "caution": "Some of these results are doubtful; see the notes after them.", "values": {"host_band_gap_eV": 2.55, "stable_charges": null, "transition_levels": [{"charges": "+1/0", "above_valence_band_eV": 1.27, "below_conduction_band_eV": 1.27}, {"charges": "0/-1", "above_valence_band_eV": null, "below_conduction_band_eV": null}]}, "structure": {"cell": {"a": 10.645, "b": 9.627, "c": 7.097, "beta": 98.26}, "sites": [["Sr", "2a", 0, 0, 0], ["Sr", "2b", 0, 0.8209, 0.5], ["Sr", "4c", 0.1719, 0.3314, 0.8392], ["Sr", "4c", 0.1874, 0.4801, 0.3458], ["Pd", "2a", 0, 0.5992, 0], ["Pd", "4c", 0.0963, 0.1616, 0.403], ["Pd", "4c", 0.2065, 0.6687, 0.7898], ["O", "2b", 0, 0.3206, 0.5], ["O", "4c", 0.0328, 0.5903, 0.7254], ["O", "4c", 0.0791, 0.0869, 0.6609], ["O", "4c", 0.1119, 0.2435, 0.1483], ["O", "4c", 0.1395, 0.8477, 0.8505], ["O", "4c", 0.1875, 0.9988, 0.3027], ["O", "4c", 0.1918, 0.5991, 0.0462], ["O", "4c", 0.2275, 0.7345, 0.5205]], "relaxed_in": "r²SCAN", "starting_structure": "a guess, made by putting other elements into another crystal's structure, and relaxing or resizing it with learned potentials"}, "ground_state": {"method": "r²SCAN", "program": "our DFT code", "energy_above_hull_meV_per_atom": 10, "magnetic_order": "none"}, "notes_on_the_results": {"notes": ["Charges from +1 to −3 were calculated, in a supercell of 52 atoms whose images lie 9.5 Å apart. There, at one mean-value k-point, away from Γ, VASP relaxed 24 defect structures with PBEsol, and then, with r²SCAN, the best at each charge that the defect held. A relaxation stops, often at its first step in the second functional, once it is predicted to gain under 4 meV more in the first or 8 meV in the second, and that gain is counted. One that runs out of steps may have up to 50 meV left. The size correction (after Kumagai and Oba) uses a static permittivity of 15 to 20 by axis. Of three sites it is on the one that is lowest at a charge of +1, by 0.95 and 1.28 eV in PBEsol. Its other charges were started only there, and on another site its levels may differ. Of the eight sites that O has, only three were calculated.", "VASP then ran HSE06 on five of the defect's structures and on the perfect cell, with the atoms held. Those are the states that were stable in r²SCAN or might become so, and the hybrid hasn't tested any other charge. The valence-band top is the perfect cell's highest level, moved by r²SCAN's step from its k-point to the true top, and the gap of 2.5 eV is HSE06's by our DFT code.", "The study in r²SCAN has these doubts. At a charge of −3 the last electron lies on the host, is repelled by the defect, and is bound by less than the conduction-band bottom moves from r²SCAN to HSE06, so that charge isn't counted. At a charge of −1, but for the move of the conduction-band bottom to HSE06's, electrons are bound hardly more deeply than in the perfect crystal, if at all, and may lie on the host. So that charge isn't counted. A charge more negative than −1 would be unusual for this defect, and isn't counted. Its last electrons may be trapped on the host's atoms beside it. Whether a charge more negative than 0 is stable isn't known, since that turns on an energy that this method can't give. The hybrid ran only on its structures, so a level beside a charge of −1 and −2 isn't settled here either.", "As the Fermi level rises through the gap, the defect's charge seems to go from +1 to 0, then −1, then −2. (+1/0) lies 1.27 eV above the valence-band top and 1.27 eV below the conduction-band bottom. (0/−1) isn't settled, and came out 1.65 eV above the valence-band top and 0.90 eV below the conduction-band bottom. (−1/−2) isn't settled, and came out 1.67 eV above the valence-band top and 0.88 eV below the conduction-band bottom.", "Counting from the valence-band top, the study from r²SCAN's energies, in the same gap, has (+1/0) at 1.45 eV; (0/−1) at 1.83 eV; (−1/−2) at 1.86 eV; (−2/−3) at 2.47 eV. Not all of that study's levels are settled.", "At a charge of +1, it has 1 Pd at 2.27 Å and 1 Sr at 2.70 Å, where O had 1 Pd at 1.94 Å and 1 Sr at 2.44 Å, and lies 0.4 Å off the site. At a charge of 0, with one unpaired electron and 60% of the atoms' spin on one Pd, it has 1 Pd at 2.40 Å, 1 Sr at 2.63 Å and 1 O at 2.74 Å, where O had 1 Pd at 1.94 Å, 1 Sr at 2.44 Å and 1 O at 2.70 Å, and lies 0.4 Å off the site. At a charge of −1, with two unpaired electrons and 57% of the atoms' spin on two Pd, it has 1 Pd at 2.40 Å, 1 Sr at 2.64 Å and 1 O at 2.73 Å, where O had 1 Pd at 1.94 Å, 1 Sr at 2.44 Å and 1 O at 2.70 Å, and lies 0.4 Å off the site. At a charge of −2, with three unpaired electrons and 55% of the atoms' spin on three Pd, it has 1 Pd at 2.41 Å, 1 Sr at 2.65 Å and 1 O at 2.76 Å, where O had 1 Pd at 1.94 Å, 1 Sr at 2.44 Å and 1 O at 2.70 Å, and lies 0.5 Å off the site.", "At a charge of −3, HSE06 leaves a force of 0.9 eV/Å, net of any in the perfect cell, on an atom of a localised state that misses being stable by 0.06 eV, so that state might gain up to some tenths of an eV by relaxing.", "In r²SCAN another spin lay about as low at a charge of −3. The hybrid wasn't run with that spin, so such a charge may be more stable than it seems here."], "on_the_method": {"known_error": "Twenty donors' levels were 0.13 eV from measured ones on average, but the eight deeper than 0.1 eV were 0.3 off and the worst 1.2."}}, "run_times": {"this_property": ["Our DFT code, r²SCAN single point (26 atoms, 30 k-points): 36 s on 4 vCPUs (Intel Xeon).", "Our DFT code, HSE06 single point with band energies (26 atoms, 50 k-points, bands at 1 k-point): 5.1 min on 16 vCPUs (Intel Xeon).", "Our DFT code, r²SCAN single point with band energies (26 atoms, 54 k-points, bands at 4 k-points): 18 s on 16 vCPUs (Intel Xeon).", "Our DFT code, r²SCAN DFPT Γ-point phonons, permittivity and Born charges with their ground state (26 atoms, 75 k-points, further k-points of its own for the field's response): 4.2 min on 16 vCPUs (Intel Xeon).", "pydefect, finite-size charge corrections, 30 runs: 2 to 4 s each on 4 vCPUs, summing to 72 s.", "Its runs, timed or not, include those on the perfect crystal, and the semilocal search for the defect's structures."]}}